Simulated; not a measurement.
{"formula": "C8H7BrO", "space_group": "Cc", "property": "spin–orbit splittings at the band edges", "method": {"name": "r²SCAN with spin–orbit coupling", "program": "dft", "known_error": "In our tests on 11 semiconductors with no atom heavier than tellurium, r²SCAN's split-off energies were typically 5% under the measured ones (in Carrier and Wei, arXiv:cond-mat/0403409), while its gaps are usually too narrow, and its spin splittings have had only one test against measurement (Sakano et al., arXiv:1205.3005)."}, "notes": ["The bands, and so the gap, were made self-consistent with spin–orbit coupling, with no atom moved.", "Coordinates of k are in the reciprocal axes of the conventional cell.", "The remaining notes are on the crystal's structure and ground state.", "In a crystal of molecules, the gap in r²SCAN+rVV10 was typically 35 to 45% narrower than by G₀W₀ in our tests."], "values": {"r²SCAN_gap_without_the_coupling_eV": 3.38, "r²SCAN_gap_with_the_coupling_eV": 3.38, "valence_top_at": "near k = (0.57, 0.49, −0.46)", "conduction_bottom_at": "Γ", "valence_spin_splitting_meV": 6, "valence_spin_splitting_coefficient_α_eV_Å": 0.07, "conduction_spin_splitting_meV": 0, "conduction_spin_splitting_coefficient_α_eV_Å": "under 0.05"}, "structure": {"cell": {"a": 18.412, "b": 6.743, "c": 5.795, "beta": 95.91}, "sites": [["C", "4a", 0, 0.1784, 0], ["C", "4a", 0.0335, 0.3209, 0.5731], ["C", "4a", 0.0723, 0.1932, 0.9543], ["C", "4a", 0.0898, 0.2627, 0.7397], ["C", "4a", 0.1667, 0.2711, 0.6826], ["C", "4a", 0.226, 0.2254, 0.8719], ["C", "4a", 0.4452, 0.2629, 0.3315], ["C", "4a", 0.4611, 0.1904, 0.1175], ["H", "4a", 0.0476, 0.3758, 0.4079], ["H", "4a", 0.1147, 0.1517, 0.0891], ["H", "4a", 0.2263, 0.0659, 0.909], ["H", "4a", 0.2175, 0.3027, 1.0321], ["H", "4a", 0.2787, 0.2663, 0.8172], ["H", "4a", 0.4175, 0.1447, -0.0116], ["H", "4a", 0.4864, 0.3776, 0.6651], ["O", "4a", 0.1804, 0.3091, 0.4847], ["Br", "4a", 0.3468, 0.2813, 0.398]], "relaxed_in": "r²SCAN+rVV10", "starting_structure": "a measured one from the Crystallography Open Database"}, "ground_state": {"method": "r²SCAN+rVV10", "program": "dft", "energy_above_hull_meV_per_atom": 197, "magnetic_order": "none"}, "notes_on_the_results": {"notes": ["Without the coupling, neither edge is a threefold level that lies clear of the other bands, so no split-off energy is given.", "Spins at the valence edge: the band's two branches lie 5.6 meV apart. The edge lies 0.055 Å⁻¹ from the zone-boundary point k = (0.5, 0.5, −0.5), where time reversal makes them meet, and 1.6 meV higher than the band there. Near that point they part by 2αk, with a linear coefficient α of 0.07 eV Å roughly along [2 0 3] and next to nothing across it. The spins keep mostly to one axis, along [2 1 −1]. Their component along it makes up 99% of their squared length, with each direction of k weighted by its splitting squared. Rashba's pattern makes up 13% of the spins' squared length, with the same weights.", "Spins at the conduction edge: the band's two branches lie within 1 meV of each other. Near Γ they have no splitting that is linear in k, or one with a coefficient under 0.05 eV Å.", "The remaining notes are on the crystal's structure and ground state.", "Its volume ends 6% smaller than in the measured structure from which it began. The calculation leaves out thermal and zero-point expansion."]}, "run_times": {"this_property": ["r²SCAN single point (34 atoms, 24 k-points): 10 s on 4 vCPUs (AMD EPYC).", "r²SCAN single point (34 atoms, 120 k-points): 10 s on 16 vCPUs (AMD EPYC).", "r²SCAN single point with band energies, 3 runs (34 atoms, 24 k-points): from 7 s (bands at 15 k-points) to 11 s (bands at 63 k-points) on 16 vCPUs (AMD EPYC), summing to 28 s.", "r²SCAN+SOC single point with band energies (34 atoms, 24 k-points, with a search for the band edges over many further k-points): 62 s on 16 vCPUs (AMD EPYC).", "Together these used 27 vCPU-minutes."]}}